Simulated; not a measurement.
{"formula": "TlPt2Se3", "space_group": "P-3m1", "property": "core-level shift in X-ray photoemission", "of": {"line": "Tl 4f", "reference": "thallium, in space group 194"}, "method": {"name": "r²SCAN without spin–orbit coupling, with a core electron taken out of one atom in a supercell of 72 atoms, and the valence electrons relaxed (ΔSCF). Our own script subtracts the reference crystal's result", "program": "VASP 6.6.1, with our DFT code and pydefect 0.10.1 for a charged supercell's images", "known_error": "In our tests on 31 lines of mostly covalent crystals with a gap and no oxygen or halogen, it missed the measured shifts by 0.3 eV on average, usually too high, and by about 0.9 in diamond, AlN and ZnS, while in ionic oxides most shifts were about 1 eV too high."}, "notes": ["The hole leaves the supercell charged. The screening part includes a correction of +0.11 eV for its periodic images, with the electrons' permittivity of 13.8 to 16.9 that our DFT code gives in r²SCAN.", "Counted from the valence band's top, as the known error's measurements of such crystals are too, a shift tells as much of that top as of the atom's charge. Counted from the Fermi level, as most spectra are, the line would lie higher by up to that top's real distance from the conduction band. The top is r²SCAN's, whose error differs between kinds of state, so a small shift between two crystals with unlike tops may be the functional's.", "A positive shift is a higher binding energy than the reference's. The initial-state part is from the level's depth in the ground state, and the screening part is positive where the hole is screened less well than in the reference. Satellites, vibrations and surfaces are left out.", "The level's depth is from the crystal's own cell, and the screening part from two runs of the supercell with the same settings, with the hole and without. There the hole's atom is a species of its own, and the others may have softer PAW files.", "The reference was calculated at its measured structure."], "caution": "The crystal's structure or ground state is in some doubt; see the notes after the results.", "values": {"binding_energy_from_the_valence_band_top_eV": 117.7, "binding_energy_shift_eV": -0.1, "initial_state_part_eV": -0.75, "screening_part_eV": 0.65, "counted_from": "the valence band's top", "reference_counted_from": "the Fermi level"}, "structure": {"cell": {"a": 7.465, "c": 6.019}, "sites": [["Tl", "2d", "1/3", "2/3", 0.3448], ["Pt", "1a", 0, 0, 0], ["Pt", "3e", 0.5, 0, 0], ["Se", "6i", 0.1695, 0.8305, 0.7916]], "relaxed_in": "r²SCAN", "starting_structure": "a calculated one from the Materials Project"}, "ground_state": {"method": "r²SCAN", "program": "our DFT code", "energy_above_hull_meV_per_atom": 0, "magnetic_order": "none"}, "notes_on_the_results": {"notes": ["The remaining notes are on the crystal's structure and ground state.", "Without spin–orbit coupling, a narrow gap in r²SCAN of a compound of Sb, Te, Hg or Tl can be too wide as well as too narrow."]}, "run_times": {"this_property": ["Our DFT code, r²SCAN DFPT permittivity and Born charges with their ground state (12 atoms, 150 k-points, 288-point k-mesh for the density and further k-points of its own for the field's response): 98 s on 16 vCPUs (AMD EPYC).", "pydefect, image-charge correction: 2 s on 4 vCPUs (AMD EPYC).", "Its runs, timed or not, include those on its reference."]}}